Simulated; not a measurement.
{"formula": "V2TeSe3", "space_group": "Pm", "property": "magnetic ground state among collinear orders", "method": {"name": "r²SCAN+rVV10", "program": "dft", "known_error": "On metals of V to Ni other than oxides and halides in our tests, it told rightly whether a magnet has a net moment or is an antiferromagnet in 82 of 96, made strong magnets' net moments 14% too large on average, and gave moments to 13 of 22 that have no magnetic order. Its competing phases and elements may have used any of our builds. Put on one zero, their energies agreed within 0.13 meV per atom in nine of ten, but about one magnetic run in fifty ended in another state."}, "notes": ["The moments are spins alone, and a site's is that within a sphere whose radius is about 0.4 of its atom's shortest bond.", "A label such as V1 counts that element's sites, in the structure's order.", "The values with spin–orbit coupling rest on a further run, with no atom moved and the spins started along c. All the others leave it out.", "The polarisation is averaged over about 0.1 eV.", "Moments that are too large can reverse the polarisation's sign, as they do in iron.", "In our tests, without rVV10, r²SCAN made most magnetic metals' net moments too large, a few by over half. A weak moment can be several times too large, and even a large one may not be real.", "Without a U, r²SCAN+rVV10 can turn an insulating sulfide or selenide with moments into a metal, as r²SCAN did GaV₄S₈ in our tests, though most such metals had no gap in HSE06 either."], "caution": "Some of these results are doubtful; see the notes after them.", "structure": {"cell": {"a": 6.281, "b": 3.393, "c": 6.144, "beta": 89.83}, "sites": [["V", "1a", 0, 0, 0], ["V", "1b", 0.4256, 0.5, 0.0067], ["Te", "1a", 0.6451, 0, 0.7304], ["Se", "1a", 0.2946, 0, 0.2625], ["Se", "1b", 0.1368, 0.5, 0.7395], ["Se", "1b", 0.7861, 0.5, 0.2044]], "relaxed_in": "r²SCAN+rVV10", "starting_structure": "a calculated one from the Open Quantum Materials Database"}, "values": {"magnetic_order": "ferromagnetic", "kind_of_order_is_decided_in_this_method": false, "net_moment_μB_per_formula_unit": 2.52, "magnetisation_T": 0.22, "site_moments_μB": {"V1": 1.36, "V2": 1.37, "Te": -0.14, "Se1": -0.1, "Se2": -0.14, "Se3": -0.13}, "spin_polarisation_at_fermi_level_percent": 54, "with_spin_orbit": {"sizes_of_spin_moments_μB": {"V": 1.36}, "net_spin_moment_μB_per_formula_unit": 2.52}, "without_it_on_the_same_k_points": {"sizes_of_spin_moments_μB": {"V": 1.36}, "net_spin_moment_μB_per_formula_unit": 2.5}, "list_of_orders": [{"order": "parallel spins", "energy_meV_per_magnetic_atom": 0}, {"order": "spins opposed in none of the V1–V2 pairs at 3.17 Å, none at 3.99 Å, all of the V1–V1 pairs at 6.15 Å and none at 6.28 Å", "energy_meV_per_magnetic_atom": 1.9}, {"order": "spins opposed in none of the V1–V2 pairs at 3.17 Å, all at 3.99 Å, none of the V1–V1 pairs at 6.15 Å and all at 6.28 Å", "energy_meV_per_magnetic_atom": 44}, {"order": "spins opposed in all of the V1–V2 pairs at 3.17 Å, none at 3.99 Å, all of the V1–V1 pairs at 6.15 Å and all at 6.28 Å", "energy_meV_per_magnetic_atom": 133}]}, "ground_state": {"method": "r²SCAN+rVV10", "program": "dft", "energy_above_hull_meV_per_atom": 74}, "notes_on_the_results": {"notes": ["By their coarse meshes of k-points, the list's energies can be several meV off.", "The magnetic order is undecided, since the lowest states are too close to rank with confidence. One of them has opposed spins and no net moment, and the values are for another.", "This is the lowest state found from 13 collinear starts. The list's distances and energies, per V, are from rougher runs with fewer k-points, on the structure relaxed from parallel spins. With the two compared states relaxed and with the full k-points, the best other state lies 1.9 meV per V higher. The list leaves out further states, from +45 up."]}}